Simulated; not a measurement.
{"material": "amorphous C₄₀Si₃₁H₂₉ at 1.736 g/cm³", "nominal_atomic_percent": {"C": 40.0, "H": 29.0, "Si": 31.0}, "how_its_cells_were_made": "Learned potentials (NEPs) cooled 6 melts of about 124 atoms (starting temperature 3400 to 4000 K) at 7.4 to 35 K/ps, at the stated density. Of several coolings of each, the amorphous one of lowest energy was annealed by the learned potential PET-MAD. The amorphous ones were 6 from the NEP fitted to PBEsol. VASP, in r²SCAN+rVV10 without spin, then relaxed each glass's atoms at 0 K. Springs hindered gas molecules from forming while it was hot. The density is an input. So fast a quench leaves far more dangling bonds than a real film has, and the composition may really crystallise or unmix.", "cell": "Number 6 of 6. One cell's values scatter about the glass's.", "atoms_in_the_cell": {"C": 49, "H": 36, "Si": 38}, "structure": {"method": "A learned potential's quench, last relaxed in r²SCAN+rVV10 by our DFT code.", "cubic_cell_side_angstrom": 11.741, "positions_angstrom": {"C": [[5.45, 0.98, 10.99], [11.22, 5.92, 1.98], [9.51, 5.81, 10.99], [11.73, 8.14, 3.96], [10.14, 8.85, 6.71], [6.04, 8.02, 3.38], [2.14, 8.7, 6.09], [5.97, 9.18, 10.07], [8.85, 3.35, 6.88], [8.11, 5.71, 2.32], [3.06, 1.52, 5.62], [8.82, 0.16, 7.93], [4.73, 3.86, 3.98], [4.14, 7.19, 8.45], [1.67, 6.03, 4.25], [11.34, 8.94, 2.72], [8.82, 8.11, 4.03], [7.03, 8.13, 7.38], [5.87, 3.79, 1.15], [8.14, 10.87, 11.45], [2.97, 8.01, 2.74], [5.35, 10.09, 1.26], [7.5, 11.14, 8.43], [9.15, 3.61, 0.87], [4.7, 0.4, 9.67], [7.09, 5.66, 5.1], [6.14, 4.99, 7.78], [2.9, 5.12, 1.21], [4.65, 9.98, 7.5], [7.22, 2.42, 8.99], [8.95, 8.45, 9.61], [9.31, 8.3, 0.85], [5.3, 6.98, 0.9], [6.69, 6.54, 10.03], [7.25, 3.47, 10.16], [0.08, 7.95, 11.36], [8.91, 6.19, 7.82], [4.71, 1.07, 2.4], [7.77, 8.22, 0.8], [8.07, 10.35, 2.69], [4.33, 5.31, 3.81], [5.98, 2.66, 6.03], [4.62, 4.34, 10.57], [10.08, 2.7, 9.71], [4.4, 6.94, 5.89], [7.3, 2.84, 3.31], [6.87, 10.46, 5.37], [3.33, 4.39, 6.6], [10.18, 5.91, 5.08]], "H": [[3.65, 1.16, 2.64], [5.99, 11.0, 4.98], [5.14, 0.44, 3.2], [7.95, 2.01, 3.57], [4.21, 10.84, 7.0], [1.33, 8.2, 6.64], [1.86, 9.76, 6.09], [9.75, 2.77, 1.21], [2.58, 4.09, 1.38], [8.95, 2.81, 5.92], [8.21, 11.41, 2.94], [2.26, 8.28, 1.93], [11.07, 8.86, 7.29], [9.91, 9.89, 6.44], [11.27, 4.71, 7.34], [7.94, 0.2, 11.37], [3.64, 4.29, 10.08], [2.89, 1.21, 6.65], [3.48, 0.67, 5.07], [10.38, 1.88, 10.38], [0.28, 5.34, 1.5], [0.51, 8.94, 11.22], [8.89, 0.08, 6.84], [2.46, 4.03, 7.14], [9.72, 11.41, 8.31], [2.1, 1.78, 5.18], [3.59, 7.15, 9.39], [7.66, 11.21, 5.34], [0.23, 9.8, 2.49], [3.25, 9.74, 9.94], [9.19, 10.74, 11.71], [2.26, 5.55, 0.43], [10.99, 3.17, 9.33], [0.73, 7.18, 10.94], [3.27, 11.69, 0.42], [3.83, 0.94, 9.3]], "Si": [[4.72, 0.04, 0.77], [7.25, 6.23, 6.9], [10.02, 7.83, 10.94], [5.5, 2.75, 2.64], [6.51, 9.95, 7.12], [9.58, 5.44, 1.12], [9.03, 3.89, 10.78], [4.48, 5.68, 7.35], [6.36, 7.78, 11.34], [1.81, 7.97, 4.34], [11.18, 7.67, 1.35], [5.92, 7.75, 8.86], [4.23, 2.99, 5.61], [9.48, 9.12, 2.53], [6.12, 4.89, 9.63], [6.44, 0.77, 9.29], [7.73, 9.92, 9.89], [10.28, 7.9, 5.13], [3.79, 8.34, 6.96], [7.21, 10.03, 1.1], [3.13, 5.62, 5.25], [6.56, 3.79, 4.71], [6.94, 3.33, 7.35], [8.46, 6.5, 9.66], [6.9, 7.07, 1.96], [8.96, 2.08, 8.34], [4.71, 8.47, 2.09], [2.93, 6.07, 2.8], [9.9, 4.98, 6.79], [4.68, 5.18, 0.55], [7.62, 3.95, 1.88], [5.73, 2.9, 11.23], [5.55, 6.62, 4.5], [8.56, 6.22, 4.09], [4.55, 10.25, 9.42], [8.89, 8.07, 7.81], [7.33, 9.23, 4.03], [11.61, 6.17, 3.84]]}}, "density": {"method": "It's an input.", "g_per_cm3": 1.74}, "pressure": {"method": "The static pressure at that density, in r²SCAN+rVV10 by our DFT code.", "known_error": "It was within 1.5 GPa of VASP's in 19 films. It depends on the quench, and isn't a prediction of a deposited film's stress.", "gpa": -1.3}, "thermal_conductivity": {"method": "Calculated by the harmonic theory of Allen and Feldman, in r²SCAN+rVV10 without spin, by our plane-wave PAW DFT code. That relaxed the cell's atoms again at its volume, to 0.003 eV/Å, and found its force constants by perturbation theory, at 500 eV and the k-point (¼, ¼, ¼). They were interpolated to 4×4×4 wavevectors. The long-ranged forces of the Born charges are left out in this cell, where the filled and empty levels at that k-point, which may be a defect's, lie within 0.5 eV, and the levels there are smeared by 0.05 eV. A mode's diffusivity sums its couplings to the others by the heat flux, and we gave that sum's delta function a Gaussian's standard deviation of 1.8 meV, which is four spacings of the lower half of the modes. The modes have Bose–Einstein statistics, and the structure is frozen at every temperature. Anharmonicity, the long free paths of sound waves, any electrons' heat and a film's interfaces are left out.", "known_error": "It failed its check, and can read far too low. For 17 films of silicon nitride, silicon and carbon at room temperature, it gave a median 0.7 of the measured value, and 0.4 to 1.0 for eight in ten. It told them apart no better than one constant does. Hydrogenated silicon came out at a third of the measured value, and a bulk diamond-like carbon at under a tenth. Three carbon films read 0.8 to 1.5 at room temperature, and 0.4 to 0.9 at 100 K.", "cautions": ["Some of these results are doubtful; see the notes after them."], "at_300_k_w_per_m_k": 0.56, "along_x_y_and_z_at_300_k_w_per_m_k": [0.372, 0.481, 0.828], "by_temperature_w_per_m_k": {"100 K": 0.244, "150 K": 0.36, "200 K": 0.447, "250 K": 0.512, "300 K": 0.56, "400 K": 0.623, "500 K": 0.66, "600 K": 0.683}, "notes_on_the_results": {"cautions": ["In this cell, halving or doubling the Gaussian changes the value at 100 K by 16%."]}}, "notes_on_the_results": {"remarks": ["The cells that count have small voids, as 3% of their volume lies over 2.5 Å from any atom."]}, "run_times": ["r²SCAN+rVV10 relaxation, perturbation theory and Allen–Feldman sums in our DFT code (123 atoms): 754 s on 16 vCPUs (AMD EPYC)."]}